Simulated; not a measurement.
{"formula": "La2GaAl5", "space_group": "Amm2", "property": "relaxed structure and formation energy", "method": {"name": "r²SCAN", "program": "dft", "known_error": "On alloys and other crystals with few anions or none in our tests, it missed measured formation enthalpies by 0.05 eV per atom and volumes by 1.5% on average. Its competing phases and elements may have used any of our builds. Put on one zero, their energies agreed within 0.13 meV per atom in nine of ten, but about one magnetic run in fifty ended in another state."}, "notes": ["A learned potential took the relaxation's first steps, and DFT finished it. No distortion of lower symmetry was looked for, except any that an order of spins or orbitals brings, so the crystal may be unstable against one.", "The hull is built from a list of measured and predicted phases of these elements, in the same method. Most of those were relaxed by a learned potential and then loosely by DFT, which in a few left the potential's cell as it was.", "The states at the Fermi level are averaged over about 0.1 eV.", "A label such as La1 counts that element's sites, in the structure's order.", "The formation energy is relative to double hcp La, α-Ga and fcc Al.", "Our list of phases has no other structure of this formula, so none was compared."], "structure": {"cell": {"a": 4.566, "b": 6.7, "c": 11.655}, "sites": [["La", "2a", 0, 0, 0], ["La", "2b", 0.5, 0, 0.3354], ["Ga", "2a", 0, 0, 0.5296], ["Al", "2b", 0.5, 0, 0.8045], ["Al", "4d", 0, 0.2033, 0.7334], ["Al", "4e", 0.5, 0.2039, 0.6003]], "relaxed_in": "r²SCAN", "before_relaxation": {"source": "a calculated one from the Open Quantum Materials Database", "space_group": "Amm2", "cell": {"a": 4.577, "b": 6.665, "c": 11.636}, "sites": [["La", "2a", 0, 0, 0], ["La", "2b", 0.5, 0, 0.3361], ["Ga", "2a", 0, 0, 0.5274], ["Al", "2b", 0.5, 0, 0.8066], ["Al", "4d", 0, 0.2075, 0.7353], ["Al", "4e", 0.5, 0.2085, 0.5999]]}}, "values": {"formation_energy_eV_per_atom": -0.513, "energy_above_hull_meV_per_atom": 15, "cohesive_energy_eV_per_atom": 4.1, "band_gap_eV": 0.0, "states_at_fermi_level_per_eV_per_atom": 0.32, "unenhanced_sommerfeld_coefficient_mJ_per_K2_per_mol_of_atoms": 0.76, "density_g_per_cm3": 4.49, "volume_Å3_per_atom": 22.29, "magnetic_order": "none", "dimensions_of_bonding": 3, "is_polar": true, "nearest_neighbours_Å": {"Al–Al": 2.72, "Ga–Al": 2.74, "La–Ga": 3.21, "La–Al": 3.23}, "neighbours": {"La1": "10 Al at 3.23 to 3.39 Å and 2 Ga at 3.37 Å [distorted anticuboctahedron]", "La2": "2 Ga at 3.21 Å and 10 Al (4 at 3.25, 2 at 3.37 and 4 at 3.38 Å) [distorted anticuboctahedron]", "Ga": "6 Al (2 at 2.74 and 4 at 2.79 Å) and 4 La (2 at 3.21 and 2 at 3.37 Å)", "Al1": "6 Al (2 at 2.74 and 4 at 2.78 Å) and 4 La (2 at 3.23 and 2 at 3.37 Å)", "Al2": "5 Al (1 at 2.72, 2 at 2.76 and 2 at 2.78 Å), 1 Ga at 2.74 Å and 4 La (2 at 3.25, 1 at 3.37 and 1 at 3.39 Å)", "Al3": "4 Al (1 at 2.73, 1 at 2.74 and 2 at 2.76 Å), 2 Ga at 2.79 Å and 4 La (2 at 3.24 and 2 at 3.38 Å)"}, "lowest_mixture_of_other_formulas": [{"formula": "LaAl3", "space_group": "P6_3/mmc", "share_of_atoms": 0.75, "formation_energy_eV_per_atom": -0.481, "structure_is_from": "the Materials Project"}, {"formula": "LaGa2Al", "space_group": "C2/m", "share_of_atoms": 0.25, "formation_energy_eV_per_atom": -0.667, "structure_is_by_analogy": true}], "energy_above_that_mixture_meV_per_atom": 15}, "notes_on_the_results": {"notes": ["The relaxed crystal is itself among the listed phases, one from OQMD.", "No lower state came from starting with parallel or opposed spins."]}, "run_times": {"relaxation_and_ground_state": ["The learned potential PET-MAD, first guess at the structure, which DFT may not use (8 atoms): 15 s on 4 vCPUs (AMD EPYC).", "r²SCAN single point, 7 runs (8 atoms): from 24 s (192 k-points, light settings) to 46 s (192 k-points, spin-polarised, light settings) on 4 vCPUs (Intel Xeon), summing to 3.7 min.", "r²SCAN single point, 4 runs (16 atoms, 96 k-points, spin-polarised, light settings): 9 to 12 s each on 16 vCPUs (AMD EPYC), summing to 42 s.", "r²SCAN relaxation (8 atoms, 252 k-points, 4 steps): 8 s on 16 vCPUs (AMD EPYC).", "r²SCAN single point with band energies (8 atoms, 240 k-points, bands at 216 k-points): 11 s on 16 vCPUs (AMD EPYC).", "Together these used 32 vCPU-minutes."]}}